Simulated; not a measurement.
{"formula": "K2FeP2O7", "space_group": "P-42_1m", "property": "band gap and magnetic moments under pressure", "method": {"name": "r²SCAN+U (U = 2.5 eV on Fe), from cells of slightly less and more volume with the shape and atoms relaxed, at 0 K", "program": "dft", "known_error": "In our tests of r²SCAN on nine mostly stiff crystals without moments, the gap's dE/d ln V was on average 1.0 eV from the measured one and its dE/dP 7 meV per GPa, though a soft crystal's error per GPa can be many times that, and those tests say nothing of a magnet's slopes."}, "notes": ["The remaining notes are on the crystal's structure and ground state.", "In our tests on oxides, the gap in r²SCAN with a U missed measured ones by 0.5 eV on average, and was about as often too wide as too narrow.", "r²SCAN+U can choose the wrong magnetic order, or give one to a crystal that really has none."], "caution": "Some of these results are doubtful; see the notes after them.", "values": {"gap_slope_with_pressure_meV_per_GPa": -11.3, "gap_slope_with_log_volume_eV": 0.54, "least_direct_gap_slope_with_log_volume_eV": 0.54, "log_moment_slope_with_log_volume": 0.02, "hydrostatic_bulk_modulus_GPa": 48.1}, "structure": {"cell": {"a": 8.118, "c": 5.511}, "sites": [["K", "4e", 0.1656, 0.6656, 0.4897], ["Fe", "2a", 0, 0, 0], ["P", "4e", 0.3665, 0.8665, 0.0389], ["O", "2c", 0, 0.5, 0.863], ["O", "4e", 0.3643, 0.8643, 0.7675], ["O", "8f", 0.0763, 0.2068, 0.8385]], "relaxed_in": "r²SCAN+U (U = 2.5 eV on Fe)", "starting_structure": "a measured one from the Crystallography Open Database"}, "ground_state": {"method": "r²SCAN+U", "program": "dft", "energy_above_hull_meV_per_atom": 0, "band_gap_eV": 3.4, "magnetic_order": "antiferromagnetic"}, "notes_on_the_results": {"notes": ["With 2% less and more volume (steps of 0.02 in ln V), and the shape and atoms relaxed, in the same magnetic order, the pressure changes by +1.01 and −0.91 GPa, which is a bulk modulus of 48.1 GPa. Each 1% of volume changes a by 0.20% and c by 0.61%.", "The r²SCAN+U gap changes by −11 meV when squeezed and by +11 meV when stretched, so dE/d ln V is 0.54 eV and dE/dP is −11.3 meV per GPa.", "The gap stays direct, so the least direct gap has nearly the same slope.", "The integral of the spin density's size, which is 0.33 μB per atom, changes by −0.04% when squeezed and by +0.05% when stretched, so d ln m/d ln V is 0.02.", "A slope of under 1 eV in the volume is within the method's error, so even its sign is unsure.", "The remaining notes are on the crystal's structure and ground state.", "Learned potentials relaxed some other structures of this formula and put them higher, and DFT didn't calculate them, so one may still be lower."]}, "run_times": {"this_property": ["r²SCAN+U relaxation in a fixed cell, 5 runs (24 atoms, 175 k-points, spin-polarised): from 36 s (1 step) to 95 s (6 steps) on 16 vCPUs (AMD EPYC), summing to 5.6 min.", "r²SCAN+U single point with band energies, 3 runs (24 atoms, 175 k-points, bands at 22 k-points, spin-polarised): 34 to 38 s each on 16 vCPUs (AMD EPYC), summing to 1.8 min.", "Together these used 2.0 vCPU-hours."]}}